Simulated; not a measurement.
{"formula": "Cs2AgAuCl6", "space_group": "I4/mmm", "property": "relaxed structure and formation energy", "method": {"name": "r²SCAN+rVV10", "program": "dft", "known_error": "On compounds with a large volume per atom in our tests, it missed measured formation enthalpies by 0.06 eV per atom and volumes by 1.7% on average. Its competing phases and elements may have used one too. Put on one zero, their energies agreed within 0.13 meV per atom in nine of ten, but about one magnetic run in fifty ended in another state."}, "notes": ["A learned potential took the relaxation's first steps, and DFT finished it. No distortion of lower symmetry was looked for, except any that an order of spins or orbitals brings, so the crystal may be unstable against one.", "The values with spin–orbit coupling rest on a further run, with no atom moved. All the others leave it out.", "The hull is built from a list of measured and predicted phases of these elements, in the same method. Most of those were relaxed by a learned potential and then loosely by DFT, which in a few left the potential's cell as it was.", "In our tests the cohesive energies of 22 transition metals missed by 0.4 eV per atom on average, and a compound carries its elements' errors in proportion.", "A label such as Cl1 counts that element's sites, in the structure's order.", "The formation energy is relative to bcc Cs, fcc Ag, fcc Au and Cl₂ molecules.", "r²SCAN+rVV10 puts Cu's and Ag's filled d levels too high, so such a compound's gap is typically 1 to 2 eV too narrow, and can close."], "caution": "Some of these results are doubtful; see the notes after them.", "values": {"formation_energy_eV_per_atom": -1.383, "energy_above_hull_meV_per_atom": 0, "cohesive_energy_eV_per_atom": 3.02, "band_gap_eV": 0.48, "gap_is_direct": false, "least_direct_gap_eV": 0.58, "density_g_per_cm3": 4.57, "volume_Å3_per_atom": 28.44, "magnetic_order": "none", "formation_energy_with_spin_orbit_eV_per_atom": -1.386, "band_gap_with_spin_orbit_eV": 0.5, "least_direct_gap_with_spin_orbit_eV": 0.6, "dimensions_of_bonding": 3, "is_polar": false, "nearest_neighbours_Å": {"Au–Cl": 2.34, "Ag–Cl": 2.4, "Cs–Cl": 3.62}, "neighbours": {"Cs": "12 Cl (4 at 3.62 and 8 at 3.75 Å) [CsCl₁₂ cuboctahedron]", "Ag": "6 Cl (2 at 2.40 and 4 at 2.75 Å, the nearest two 180° apart) [AgCl₆ octahedron, uneven bonds]", "Au": "6 Cl (4 at 2.34 and 2 at 3.09 Å) [AuCl₄ square]", "Cl1": "1 Ag at 2.40 Å, 1 Au at 3.09 Å (Ag–Cl–Au 180°) and 4 Cs at 3.62 Å", "Cl2": "1 Au at 2.34 Å, 1 Ag at 2.75 Å (Au–Cl–Ag 180°) and 4 Cs at 3.75 Å"}, "lowest_mixture_of_other_formulas": [{"formula": "CsAgCl3", "space_group": "I4/mmm", "share_of_atoms": 0.5, "formation_energy_eV_per_atom": -1.413, "structure_is_from": "the Materials Project"}, {"formula": "CsAuCl3", "space_group": "I4/mmm", "share_of_atoms": 0.5, "formation_energy_eV_per_atom": -1.32, "structure_is_from": "the Materials Project"}], "energy_above_that_mixture_meV_per_atom": -16}, "measured": ["Measured at an unlisted temperature: a = 7.380 Å and c = 11.010 Å (Elliott and Pauling, Journal of the American Chemical Society, 1938; COD 1010202). Cells that old were often given in kX units, and so may be 0.2% too short. The relaxed volume is 5.1% smaller. In the measured cell, the relaxed fractional coordinates put every atom within 0.11 Å of its measured place. One Au atom's 4 nearest Cl in the measured crystal lie at a mean of 2.30 Å, and in the relaxed one the same atoms lie at a mean of 2.34 Å. Either the calculation or the measurement may be at fault, since published coordinates are often much less sure than the cell.", "Measured: volume 29.98 Å³/atom (diffraction)."], "structure": {"cell": {"a": 7.199, "c": 10.977}, "sites": [["Cs", "4d", 0, 0.5, 0.25], ["Ag", "2a", 0, 0, 0], ["Au", "2b", 0, 0, 0.5], ["Cl", "4e", 0, 0, 0.2188], ["Cl", "8h", 0.2698, 0.2698, 0]], "relaxed_in": "r²SCAN+rVV10", "before_relaxation": {"source": "a measured one from the Crystallography Open Database", "space_group": "I4/mmm", "cell": {"a": 7.38, "c": 11.01}, "sites": [["Cs", "4d", 0, 0.5, 0.25], ["Ag", "2a", 0, 0, 0], ["Au", "2b", 0, 0, 0.5], ["Cl", "4e", 0, 0, 0.215], ["Cl", "8h", 0.28, 0.28, 0]]}}, "notes_on_the_results": {"notes": ["With a gap as narrow as this crystal's, r²SCAN+rVV10 can put the wrong valley lowest, as it does in Ge.", "Its volume ends 5% smaller than in the measured structure from which it began, which is beyond the usual error.", "Through its 6 Cl, Ag shares corners with 6 Au. Through its 6 Cl, Au shares corners with 6 Ag. That count leaves out Cs.", "Learned potentials relaxed some other structures of this formula and put them higher, and DFT didn't calculate them, so one may still be lower. The nearest is in space group Fm-3m, and is estimated to lie about 45 meV per atom higher.", "The relaxed crystal is itself among the listed phases, one from the Materials Project, and the Materials Project or the COD lists a sample in its space group.", "No moments survive from a start with parallel spins.", "The band gap is indirect, from a point near k = (0.28, 0, 0) to a point near k = (0.5, 0, 0). At their nearest, the two edges' k-points lie 0.19 Å⁻¹ apart. The least direct gap lies at a point near k = (0.44, 0, 0). Here k is in the reciprocal axes of the conventional cell."]}, "run_times": {"relaxation_and_ground_state": ["r²SCAN+rVV10 single point, 3 runs (10 atoms): from 11 s (32 k-points, spin-polarised) to 19 s (75 k-points) on 4 vCPUs, summing to 42 s.", "r²SCAN+rVV10 relaxation (10 atoms, 75 k-points, 6 steps): 9 s on 16 vCPUs (AMD EPYC).", "r²SCAN+rVV10 single point with band energies (10 atoms, 75 k-points, bands at 62 k-points): 10 s on 16 vCPUs (AMD EPYC).", "r²SCAN+rVV10 single point with band energies (10 atoms, 75 k-points, bands at 15 k-points): 12 s on 4 vCPUs (AMD EPYC).", "r²SCAN+rVV10+SOC single point with band energies (10 atoms, 75 k-points, bands at 11 k-points): 11 s on 16 vCPUs (AMD EPYC).", "Together these used 12 vCPU-minutes."]}}